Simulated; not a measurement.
{"formula": "Cd4TeSe3", "space_group": "P-43m", "property": "point defect", "of": {"defect": "Se on Te's site"}, "method": {"name": "HSE06 supercell at one k-point, with the atoms relaxed from where r²SCAN+rVV10 left them after a search in PBEsol, and corrected for its size, with r²SCAN+rVV10's changes of energy in a larger supercell of 96 atoms", "program": "VASP 6.6.1, with our DFT code for the band gap and the permittivities, and pydefect 0.10.1 for the correction", "known_error": "This sort of defect wasn't checked systematically, but donors' levels deeper than 0.1 eV were 0.3 eV from measured ones on average, and anion vacancies' 0.5 eV; those tests had no larger supercell and no relaxation in the hybrid."}, "notes": ["Charges from +2 to −2 were calculated, in a supercell of 48 atoms whose images lie 10.7 Å apart. There, at one mean-value k-point, away from Γ, VASP relaxed 15 defect structures with PBEsol, and then, with r²SCAN+rVV10, the best at each charge that the defect held. A relaxation stops, often at its first step in the second functional, once it is predicted to gain under 4 meV more in the first or 8 meV in the second, and that gain is counted. One that runs out of steps may have up to 50 meV left. The size correction (after Kumagai and Oba) uses a static permittivity of 10.2.", "An electron that might trap itself beside it wasn't sought. Only the nearest neighbours are listed, so longer bonds may be left out.", "The remaining notes are on the crystal's structure and ground state.", "Without spin–orbit coupling, a narrow gap in r²SCAN+rVV10 of a compound of Sb, Te, Hg or Tl can be too wide as well as too narrow.", "With spin–orbit coupling a gap in r²SCAN+rVV10 is usually too narrow, so it needn't be nearer the real one than the gap without."], "caution": "Some of these results are doubtful; see the notes after them.", "structure": {"cell": {"a": 6.206}, "sites": [["Cd", "4e", 0.2589, 0.2589, 0.2589], ["Te", "1a", 0, 0, 0], ["Se", "3c", 0, 0.5, 0.5]], "relaxed_in": "r²SCAN+rVV10", "starting_structure": "an ordered model of a disordered alloy, made by putting other elements into a structure from the Materials Project or the Crystallography Open Database and relaxing it with the learned potential PET-OMat"}, "values": {"host_band_gap_eV": 1.42, "stable_charges": [0], "transition_levels": []}, "ground_state": {"method": "r²SCAN+rVV10", "program": "our DFT code", "energy_above_hull_meV_per_atom": 11, "magnetic_order": "none"}, "notes_on_the_results": {"notes": ["VASP then relaxed the perfect cell and four of the defect's structures in HSE06, on the same lattice but without dispersion forces. The perfect cell's atoms moved by up to 0.01 Å, which gained 0.00 eV, and the defect's structures were given the same moves beforehand. The valence-band top is the perfect cell's highest level, moved by r²SCAN's step from its k-point to the true top. The gap of 1.42 eV is HSE06's by our DFT code on r²SCAN's structure, plus the 0.02 eV by which relaxing widened it at the cell's k-point. These values leave out spin–orbit coupling, which narrows the ground state's gap by 0.16 eV.", "With r²SCAN+rVV10, VASP also relaxed the states that are stable or nearly so in a larger supercell, of 96 atoms whose images lie 15.2 Å apart, and corrected them likewise. That changed their energies by 0.00 eV at 0. HSE06 wasn't run in that cell, and its energies at those charges are given the same changes.", "The defect is neutral at every Fermi level, with no level found in the gap. No positive state was found to be stable in the gap (though the crossing (+2/0) lies only 0.45 eV inside the valence band). No negative state was found to be stable in the gap.", "Counting from the valence-band top, the study from r²SCAN+rVV10's energies, in HSE06's gap of 1.40 eV on r²SCAN's structure, has no level in the gap.", "At a charge of 0, it has 4 Cd at 2.64 Å, where Te had 4 Cd at 2.78 Å.", "The defect's own relaxation in HSE06 gained 0.01 eV at +2, 0.00 eV at 0, 0.00 eV at −1 and 0.03 eV at −2.", "At a charge of +2 at least one starting structure didn't settle, or rearranged the whole cell, and is left out.", "Another form of this crystal is 3 meV per atom lower, so this one may be unstable to a distortion that this supercell can't hold."]}, "run_times": {"this_property": ["Our DFT code, r²SCAN single point, 2 runs (8 atoms): 8 s (54 k-points) and 12 s (256 k-points) on 4 vCPUs (AMD EPYC).", "Our DFT code, r²SCAN single point with band energies, 3 runs (8 atoms, 5×5×5 k-mesh): from 9 s (bands at 2 k-points) to 17 s (bands at 36 k-points) on 4 vCPUs (AMD EPYC), summing to 36 s.", "Our DFT code, HSE06 single point with band energies (8 atoms, 54 k-points, bands at 1 k-point): 26 s on 16 vCPUs (AMD EPYC).", "Our DFT code, r²SCAN DFPT Γ-point phonons, permittivity and Born charges with their ground state (8 atoms, 5×5×5 k-mesh, 7×7×7 k-mesh for the density and further k-points of its own for the field's response): 76 s on 16 vCPUs (AMD EPYC).", "pydefect, finite-size charge corrections, 19 runs: 2 to 3 s each on 4 vCPUs (AMD EPYC), summing to 41 s.", "Its runs, timed or not, include those on the perfect crystal, and the semilocal search for the defect's structures."]}}